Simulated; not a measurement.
{"material": "MgAg2Zn", "structure_type": "space group Fm-3m", "space_group": "Fm-3m (225)", "method": "Plane-wave PAW DFT, on a perfect, fully ordered crystal. r²SCAN, PBEsol and RPBE each relaxed it at 0 K within its space group, and searched its primitive cell for a lower electronic or magnetic state. Each keeps its own lattice. The main method is r²SCAN, whose lattice and moments any further method takes, with no such search. Spin–orbit coupling is left out unless it's named. Each film or square line is a flawless single crystal at 295 K, with the bulk's bands, and with walls that are assumed to scatter every electron diffusely. Grain boundaries, liners, surface states and confinement are left out, so the narrowest widths only show that model's limit. It's solved in the relaxation-time approximation, in which each state takes the transport time of the nearest patch of the Fermi surface in the bulk's full Boltzmann solution for scattering by phonons. A mean is over 192 evenly spread orientations, as for long grains in series.", "lab_check": "This model passed its lab check on elemental metals' films. With diffuse faces the main method differed from 16 measured rises in resistivity of thin single-crystal films, of 6 elemental metals and nearly all from one laboratory, by 39% on average (12 too low), where our limit for passing is 50%, and gave about half of the one magnet's. It differed from 12 less certain values by a factor of 1.5 on average. An earlier study of this model missed a stricter limit on more films. Lines are unchecked. No compound has a firm check.", "conventional_cell_by_method": {"r²SCAN": {"a_A": 6.4217}, "PBEsol": {"a_A": 6.3779}, "RPBE": {"a_A": 6.5889}}, "primitive_cell_in_r²SCAN": {"vectors_A": [[0.0, 3.2109, 3.2109], [3.2109, 0.0, 3.2109], [3.2109, 3.2109, 0.0]], "fractional_sites": [["Mg", 0.0, 0.0, 0.0], ["Ag", 0.25, 0.25, 0.25], ["Ag", 0.75, 0.75, 0.75], ["Zn", 0.5, 0.5, 0.5]]}, "largest_difference_from_a_fuller_solution_on_the_Cartesian_axes_at_5_to_20_nm_percent": {"r²SCAN": 0.4, "PBEsol": 0.6, "RPBE": 0.5, "r²SCAN with spin–orbit coupling": 0.4}, "widths_nm": [2, 3, 4, 5, 7, 10, 15, 20, 30, 50], "mean_resistivity_uohm_cm": {"r²SCAN": {"bulk": 4.71, "film": [22.2, 17.0, 14.3, 12.6, 10.5, 8.88, 7.52, 6.81, 6.08, 5.5], "line": [46.8, 33.0, 26.0, 21.8, 16.9, 13.3, 10.4, 8.89, 7.43, 6.28]}, "PBEsol": {"bulk": 4.69, "film": [21.9, 16.9, 14.2, 12.5, 10.4, 8.8, 7.46, 6.76, 6.05, 5.47], "line": [46.1, 32.5, 25.7, 21.5, 16.7, 13.1, 10.3, 8.82, 7.38, 6.24]}, "RPBE": {"bulk": 5.68, "film": [24.2, 18.7, 15.8, 14.0, 11.8, 10.0, 8.58, 7.84, 7.08, 6.48], "line": [49.4, 35.0, 27.8, 23.4, 18.3, 14.5, 11.5, 9.97, 8.46, 7.28]}, "r²SCAN with spin–orbit coupling": {"bulk": 4.81, "film": [22.4, 17.2, 14.5, 12.8, 10.7, 9.0, 7.63, 6.92, 6.19, 5.6], "line": [47.1, 33.2, 26.2, 22.0, 17.1, 13.4, 10.5, 9.01, 7.54, 6.38]}}, "least_and_most_of_the_orientations_tried_in_r²SCAN_uohm_cm": {"film": {"5 nm": [10.3, 14.0], "10 nm": [7.93, 9.56], "20 nm": [6.48, 7.1]}, "line": {"5 nm": [18.0, 24.2], "10 nm": [11.7, 14.3], "20 nm": [8.26, 9.3]}}, "by_top_face_in_r²SCAN_uohm_cm": {"(001), with the current along [110]": {"film": {"5 nm": 13.3, "10 nm": 9.31, "20 nm": 7.05}, "line": {"5 nm": 24.0, "10 nm": 14.2, "20 nm": 9.23}}, "(001), with the current at right angles to [110]": {"film": {"5 nm": 13.3, "10 nm": 9.31, "20 nm": 7.05}, "line": {"5 nm": 24.0, "10 nm": 14.2, "20 nm": 9.22}}, "(110), with the current along [1-10]": {"film": {"5 nm": 11.0, "10 nm": 8.17, "20 nm": 6.49}, "line": {"5 nm": 24.0, "10 nm": 14.2, "20 nm": 9.22}}, "(110), with the current at right angles to [1-10]": {"film": {"5 nm": 10.3, "10 nm": 7.93, "20 nm": 6.48}, "line": {"5 nm": 20.6, "10 nm": 12.8, "20 nm": 8.73}}, "(111), with the current along [10-1]": {"film": {"5 nm": 13.9, "10 nm": 9.46, "20 nm": 7.02}, "line": {"5 nm": 24.2, "10 nm": 14.3, "20 nm": 9.3}}, "(111), with the current at right angles to [10-1]": {"film": {"5 nm": 13.9, "10 nm": 9.46, "20 nm": 7.02}, "line": {"5 nm": 20.6, "10 nm": 12.8, "20 nm": 8.72}}}, "mean_resistivity_of_a_10_nm_line": {"range_across_methods_as_percent_of_their_mean": 10.0, "over_copper's_in_the_same_functional": {"r²SCAN": 1.63, "PBEsol": 1.63, "RPBE": 1.67, "r²SCAN with spin–orbit coupling": 1.65}}, "mean_resistivity_of_a_5_nm_line": {"range_across_methods_as_percent_of_their_mean": 8.5, "over_copper's_in_the_same_functional": {"r²SCAN": 1.5, "PBEsol": 1.5, "RPBE": 1.52, "r²SCAN with spin–orbit coupling": 1.52}}, "run_times": ["r²SCAN relaxation of the crystal, with a search for lower electronic states, in the DFT code (4 atoms): 37 s on 32 vCPUs (Intel Xeon).", "PBEsol relaxation of the crystal, with a search for lower electronic states, in the DFT code (4 atoms): 15 s on 32 vCPUs (AMD EPYC).", "RPBE relaxation of the crystal, with a search for lower electronic states, in the DFT code (4 atoms): 14 s on 32 vCPUs (AMD EPYC).", "r²SCAN phonons and phonon-limited resistivity, in the DFT code (4 atoms): 230 s on 32 vCPUs (AMD EPYC).", "PBEsol phonons and phonon-limited resistivity, in the DFT code (4 atoms): 1,214 s on 32 vCPUs (Intel Xeon).", "RPBE phonons and phonon-limited resistivity, in the DFT code (4 atoms): 352 s on 32 vCPUs (Intel Xeon).", "r²SCAN with spin–orbit coupling phonons and phonon-limited resistivity, in the DFT code (4 atoms): 923 s on 32 vCPUs (AMD EPYC)."]}